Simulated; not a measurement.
{"formula": "SrMnIrSi2", "space_group": "I-4m2", "property": "Mössbauer parameters", "of": {"nucleus": "193Ir"}, "method": {"name": "r²SCAN", "program": "dft", "known_error": "These runs use the DFT code's usual PAW data, as the ground state did."}, "notes": ["The hyperfine field rests on the calculated magnetic order, leaves out its orbital and dipolar parts, which can be as large, and isn't given as a value. It has hardly been tested at this nucleus, and may be several times off.", "Spin–orbit coupling is left out, which can move the gradients at and beside Ir. In our tests it moved some heavy elements' by next to nothing, and Bi's in Bi₂Se₃ by over half.", "The gradients are those of the magnetic state, whose order, uneven filling of the orbitals or slight distortion can give a site a gradient or an asymmetry that the structure's symmetry forbids.", "The remaining notes are on the crystal's structure and ground state.", "r²SCAN can give a metal moments that are too large, or that the real one lacks, and can choose the wrong order."], "caution": "The crystal's structure or ground state is in some doubt; see the notes after the results.", "structure": {"cell": {"a": 4.08, "c": 10.678}, "sites": [["Sr", "2a", 0, 0, 0], ["Mn", "2c", 0, 0.5, 0.25], ["Ir", "2d", 0, 0.5, 0.75], ["Si", "4e", 0, 0, 0.3727]], "relaxed_in": "r²SCAN", "starting_structure": "a calculated one from the Alexandria database"}, "values": {"sites": {"Ir": {"isomer_shift_mm_per_s": 0.21, "quadrupole_splitting_mm_per_s": 0.25, "Vzz_1e21_V_per_m2": 1.61, "asymmetry": 0, "Vzz_axis": "along c", "contact_hyperfine_field_T": null}}}, "ground_state": {"method": "r²SCAN", "program": "dft", "energy_above_hull_meV_per_atom": 24, "magnetic_order": "ferromagnetic", "kind_of_order_is_decided_in_this_method": false}, "notes_on_the_results": {"notes": ["The parameters are for atoms at rest. Velocities are for the γ ray of 73 keV. The splitting has the sign of eQVzz, for the ground level's tabulated quadrupole moment Q of +751 mb (Stone, IAEA, INDC(NDS)-0833, 2021).", "At Ir, a coarser mesh of k-points changes the quadrupole splitting by 0.02 mm/s.", "At Ir the calculation gives a contact hyperfine field of −47.7 T, counted as positive along the crystal's net spin moment.", "By Löwdin's projections in the DFT code, Ir's d orbitals hold 8.09 electrons, and dxy + dx²−y² − (dxz + dyz)/2 − dz² is −0.09, with z along the axis of Vzz. These counts move charge from anions to cations, so they compare only between sites with like neighbours, and to about 0.03 electron. A positive imbalance makes Vzz more positive, but uneven p orbitals, which aren't counted, often outweigh it.", "The isomer shift is against Ir metal, from the density at the nucleus by a straight line that is fitted to the measured shifts of 7 sites. So few sites make the known error itself unsure, and five of them are complex ions, which we calculated in salts of our own choice.", "The remaining notes are on the crystal's structure and ground state.", "The magnetic order is undecided, since the lowest states are too close to rank with confidence."]}, "run_times": {"this_property": ["r²SCAN single point with electric field gradients (5 atoms, 4,608 k-points, spin-polarised): 5.3 min on 4 vCPUs (Intel Xeon).", "r²SCAN single point with electric field gradients on a coarser k-mesh as a check (5 atoms, 2,048 k-points, spin-polarised): 91 s on 4 vCPUs (Intel Xeon).", "r²SCAN single point (5 atoms, 12×12×12 k-mesh, spin-polarised): 73 s on 4 vCPUs (AMD EPYC).", "Together these used 32 vCPU-minutes."]}}